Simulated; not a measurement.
{"formula": "CuAl2", "space_group": "I4/mcm", "property": "relaxed structure and ground state", "method": {"name": "r²SCAN", "program": "dft", "in_general": "The crystal is relaxed with density functional theory in a plane-wave PAW code, using r²SCAN, a meta-GGA functional, with spin. DFT starts from a learned potential's guess (PET-MAD or PET-OMat) where that lies near the starting structure, and from the starting structure too where the guess goes far. A few collinear magnetic orders are tried wherever a moment survives, and the relaxation keeps the starting symmetry unless such an order lowers it. All this is at 0 K, for perfectly ordered crystals, without zero-point energy, spin–orbit coupling, a Hubbard U or long-range dispersion forces."}, "values": {"volume_Å3_per_atom": 14.4, "density_g_per_cm3": 4.52, "formation_energy_eV_per_atom": -0.159, "cohesive_energy_eV_per_atom": 3.85, "band_gap_eV": 0.0, "magnetic_order": "none"}, "structure": {"cell": {"a": 5.997, "c": 4.805}, "sites": [["Cu", "4a", 0, 0, 0.25], ["Al", "8h", 0.1594, 0.6594, 0]], "relaxed_in": "r²SCAN", "starting_structure": "a measured one from the Crystallography Open Database", "before_relaxation": {"space_group": "I4/mcm", "cell": {"a": 6.067, "c": 4.877}, "sites": [["Cu", "4a", 0, 0, 0.25], ["Al", "8h", 0.1581, 0.6581, 0]]}}, "measured": ["Measured at an unlisted temperature: a = 6.067 Å and c = 4.877 Å (Meetsma et al., Journal of Solid State Chemistry, 1989; COD 9012196). The relaxed volume is 3.7% smaller. In the measured cell, the relaxed fractional coordinates put every atom within 0.02 Å of its measured place."], "notes_on_the_results": {"notes": ["Relaxed CuAl₂: space group I4/mcm, 6 atoms in the primitive cell, 14.40 Å³ per atom, 4.52 g/cm³", "Neighbours: Cu has 2 Cu at 2.40 Å and 8 Al at 2.56 Å. Al has 4 Cu at 2.56 Å and 7 Al (1 at 2.70, 2 at 2.85 and 4 at 3.07 Å).", "Formation energy: −0.159 eV per atom, from fcc Cu (space group Fm-3m) and fcc Al (space group Fm-3m).", "Magnetism: no moments. No lower state came from starting with parallel spins.", "Band gap (r²SCAN): none, so it is a metal. The density of states at the Fermi level, averaged over about 0.1 eV, is 0.32 per eV per atom."]}, "run_times": {"this_calculation": ["r²SCAN single point, 5 runs (6 atoms): from 6 s (360 k-points, light settings) to 10 s (11×11×11 k-mesh) on 4 vCPUs (Intel Xeon), summing to 38 s.", "r²SCAN relaxation (6 atoms, 8×8×8 k-mesh, 6 steps): 8 s on 4 vCPUs (Intel Xeon).", "r²SCAN relaxation (6 atoms, 11×11×11 k-mesh, 7 steps): 7 s on 16 vCPUs (Intel Xeon).", "r²SCAN single point with band energies (6 atoms, 8×8×8 k-mesh, bands at 248 k-points): 10 s on 4 vCPUs (Intel Xeon).", "Together these used 5.6 vCPU-minutes."]}}